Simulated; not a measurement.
{"guest": "S", "face": "NiSi(111)", "about": "S on the face and between the atoms under it. That bears on whether it gathers at the face of a growing film of NiSi, or is buried in it. The face was cut from the crystal with a = 5.16, b = 3.36, c = 5.60 Å, with Ni and Si outermost.", "coverage": "1 S atom in the cell, or 1.3 on each nm²", "method": "Plane-wave PAW DFT in VASP 6.6.1, with its usual datasets at 450 eV. rev-vdW-DF2 made the structures, from the proposals of the learned potential PET-MAD. RPBE, BEEF-vdW and r²SCAN+rVV10 are single points on those, with all lengths scaled to each one's own lattice. The face is an ideal one, in a small cell with no other defect, and energies are electronic unless they say otherwise. The slab is Ni36Si40, 10.7 Å thick with its lowest 26 atoms held, in a cell of 0.77 nm² by 24.3 Å. Its k-mesh is 2×3 shifted for structures and 4×5 shifted for energies, which are extrapolated from a Gaussian smearing of 0.2 eV, and have a dipole correction. The slab's runs have no spin, and each state was tested for a magnet from one start in rev-vdW-DF2. As the clean slab relaxed, an atom moved by 0.33 Å from the ideal cut. Against rev-vdW-DF2's, lengths are +1.0% in RPBE, +0.5% in BEEF-vdW, -0.8% in r²SCAN+rVV10. A depth is measured from the surface that a ball of radius 4 Å traces as it rolls over the film's nuclei. An atom is on the face where that is negative, shallow down to 2.15 Å, and deep from there to 4.3 Å.", "search": "PET-MAD relaxed 224 starts of the atom, on the face and under it, and found 21 minima that leave the other atoms on their sites. DFT relaxed the lowest few of each zone, and also started in up to three shallow holes where PET-MAD has no minimum. A zone's state is the lowest that ended there. Any structure in which whole planes of the film had slid was set aside, even if lower, since these values are for the unfaulted film. PET-MAD then tried 96 bands between near minima, and 48 pushes of the atom. A top is the highest saddle that DFT converged on the lowest route that was found between two states, and was followed down on both sides. A route may begin at any site on the face whose depth is less than −0.8 Å, since moves along the face are taken to be easier. A lower state or route may exist, and a hop this near the face needn't have the bulk's barrier. Last, as a test, each buried state with a film atom over 0.6 Å off its clean site was shaken at random, by about 0.08 Å an atom, and relaxed again. One such shake can miss an unstable state.", "known_errors": ["Our check against measurements, mostly quoted ones, had only lone atoms in pure metals, with no halogen and only two on a lattice site. It added the interstitials' zero-point energies. For the deepest H's energy against the enthalpy of solution in the bulk, in 14 cases (H), rev-vdW-DF2 was off by a mean 0.11 eV (24% of their mean size), and by 21% in the changes between them, which met our mark. The first figure is 42% in RPBE, 52% in BEEF-vdW and 23% in r²SCAN+rVV10. For the face's state against the deepest, beside the enthalpy of segregation, in 15 cases (C, S, Si and H), rev-vdW-DF2 was off by a mean 0.29 eV (23% of their mean size), and by 56% in the changes between them, which missed our mark. The first figure is 25% in RPBE, 25% in BEEF-vdW and 30% in r²SCAN+rVV10. Those on a lattice site were off by 0.70 eV (50%) and 0.75 eV (79%), against measurements that we had marked beforehand as weak.", "For the barriers against measured ones, most of which are of diffusion in the bulk and were set beside the inner hop's, in 15 cases (C, H, N and O), rev-vdW-DF2 was off by a mean 0.24 eV (18% of their mean size), and by 34% in the changes between them, which missed our mark. The first figure is 17% in RPBE, 19% in BEEF-vdW and 19% in r²SCAN+rVV10.", "In random samples, the differences between a case's states and tops moved by a mean 0.01 eV (1% of their mean size) and at most 0.10 eV, in 174 cases, with two more k-points each way in rev-vdW-DF2. Lone atoms' formation energies then moved by a mean 0.01 eV (1% of their mean size) and at most 0.14 eV, in 171 cases. The Bader charges' grid wasn't tested.", "Our DFT code, a second code with its own datasets, differed on the energies between states and tops by a mean 0.02 eV (1% of their mean size) and at most 0.14 eV, in 122 cases, and in r²SCAN+rVV10 by a mean 0.02 eV (1% of their mean size) and at most 0.15 eV, in 122 cases. It didn't repeat the formation energies.", "On lattice sites, a larger slab moved those differences in rev-vdW-DF2 by a mean 0.11 eV (13% of their mean size) and at most 0.53 eV, in 18 cases, and the formation energies by a mean 0.09 eV (5% of their mean size) and at most 0.59 eV, in 20 cases.", "Between the atoms, a larger slab moved those differences in rev-vdW-DF2 by a mean 0.08 eV (4% of their mean size) and at most 0.37 eV, in 9 cases, and the formation energies by a mean 0.05 eV (4% of their mean size) and at most 0.20 eV, in 9 cases.", "With three times the starts, on the same potential, 1 of 119 states and 1 of 15 tops were new or over 0.05 eV lower."], "states": {"on the face": {"formation_energy_eV": {"from": "H2S less H2, in the gas", "rev-vdW-DF2": -1.38, "RPBE": -0.92, "BEEF-vdW": -1.23, "r²SCAN+rVV10": -1.39, "range": "0.47 eV, 38% of their mean size", "signs": "agree"}, "in_rev-vdW-DF2": {"depth_Å": -1.85, "height_over_the_clean_face's_outermost_atoms_Å": 1.06, "nearest_neighbours_Å": {"Si": [2.21, 2.28], "Ni": [2.51]}, "bader_charge_e": -1.05, "largest_move_of_a_film_atom_Å": 0.59, "strain_energy_of_the_film_without_its_guests_on_the_structures_mesh_eV": 0.43, "wavenumbers_cm-1": "109 214 304", "it_and_its_neighbours_Å": "S 0.00 0.00 1.06; Si 1.50 -0.72 -0.39; Si -1.41 -1.20 -0.27; Ni 1.05 1.70 -0.46"}}, "shallow": {"formation_energy_eV": {"from": "H2S less H2, in the gas", "rev-vdW-DF2": 2.87, "RPBE": 3.34, "BEEF-vdW": 3.07, "r²SCAN+rVV10": 3.26, "range": "0.47 eV, 15% of their mean size", "signs": "agree"}, "energy_over_that_on_the_face_eV": {"rev-vdW-DF2": 4.24, "RPBE": 4.26, "BEEF-vdW": 4.3, "r²SCAN+rVV10": 4.65, "range": "0.41 eV, 9% of their mean size", "signs": "agree"}, "in_rev-vdW-DF2": {"depth_Å": 1.57, "height_over_the_clean_face's_outermost_atoms_Å": -2.15, "nearest_neighbours_Å": {"Si": [2.1, 2.45], "Ni": [2.1, 2.13, 2.22]}, "bader_charge_e": -0.97, "largest_move_of_a_film_atom_Å": 1.03, "strain_energy_of_the_film_without_its_guests_on_the_structures_mesh_eV": 3.36, "wavenumbers_cm-1": "298 354 429", "it_and_its_neighbours_Å": "S 0.00 0.00 -2.15; Si 1.14 1.15 -3.48; Ni -1.45 0.74 -0.82; Ni 1.43 -0.99 -0.92; Ni -0.85 -0.88 -4.00; Si 0.51 -2.33 -2.69"}}, "deep": {"formation_energy_eV": {"from": "H2S less H2, in the gas", "rev-vdW-DF2": 3.11, "RPBE": 3.42, "BEEF-vdW": 3.09, "r²SCAN+rVV10": 3.37, "range": "0.33 eV, 10% of their mean size", "signs": "agree"}, "energy_over_that_on_the_face_eV": {"rev-vdW-DF2": 4.48, "RPBE": 4.34, "BEEF-vdW": 4.33, "r²SCAN+rVV10": 4.76, "range": "0.43 eV, 10% of their mean size", "signs": "agree"}, "in_rev-vdW-DF2": {"depth_Å": 2.49, "height_over_the_clean_face's_outermost_atoms_Å": -2.75, "nearest_neighbours_Å": {"Ni": [2.07, 2.27], "Si": [2.15, 2.19]}, "bader_charge_e": -1.1, "largest_move_of_a_film_atom_Å": 1.37, "strain_energy_of_the_film_without_its_guests_on_the_structures_mesh_eV": 3.71, "wavenumbers_cm-1": "194 326 422", "it_and_its_neighbours_Å": "S 0.00 0.00 -2.75; Ni 0.62 -0.91 -4.50; Si -1.75 0.93 -1.91; Si 1.60 1.25 -1.93; Ni -0.90 -2.08 -2.59"}}}, "barriers": {"rates": "By transition-state theory for one atom, at kT/h over the highest in free energy of the top and the two states, with no tunnelling or count of equivalent paths. Only that atom vibrates, harmonically and as in rev-vdW-DF2, with modes under 50 cm⁻¹ raised to that. At a top it has the two modes across its own motion.", "°C": [200, 300, 400], "from the face to the shallow state": {"route": "PET-MAD's route has 2 saddles, of which DFT tried the highest 2.", "methods_in_which_the_top_lies_under_a_state_so_that_the_barrier_is_only_the_rise": ["r²SCAN+rVV10"], "inward": {"barrier_eV": {"rev-vdW-DF2": 4.24, "RPBE": 4.27, "BEEF-vdW": 4.33, "r²SCAN+rVV10": 4.65, "range": "0.41 eV, 9% of their mean size"}, "rev-vdW-DF2_zero_point_change_to_the_top_eV": 0.0, "rev-vdW-DF2_prefactor_at_300_°C_per_s": "1.9e+12", "log10_rate_constant_per_s": {"rev-vdW-DF2": [-33.1, -25.1, -19.5], "RPBE": [-33.2, -25.3, -19.7], "BEEF-vdW": [-33.9, -25.9, -20.2], "r²SCAN+rVV10": [-37.3, -28.6, -22.5], "range": [4.2, 3.5, 3.0]}}, "outward": {"barrier_eV": {"rev-vdW-DF2": 0.0, "RPBE": 0.01, "BEEF-vdW": 0.03, "r²SCAN+rVV10": 0.0, "range": "0.03 eV, of values near zero"}, "rev-vdW-DF2_zero_point_change_to_the_top_eV": -0.02, "rev-vdW-DF2_prefactor_at_300_°C_per_s": "7.2e+12", "log10_rate_constant_per_s": {"rev-vdW-DF2": [13.0, 13.1, 13.1], "RPBE": [13.0, 13.0, 13.0], "BEEF-vdW": [12.8, 12.8, 12.8], "r²SCAN+rVV10": [13.0, 13.1, 13.1], "range": [0.2, 0.3, 0.3]}}, "top_in_rev-vdW-DF2": {"depth_Å": 1.88, "height_over_the_clean_face's_outermost_atoms_Å": -2.29, "nearest_neighbours_Å": {"Si": [2.1, 2.47], "Ni": [2.1, 2.14, 2.17]}, "bader_charge_e": -1.0, "largest_move_of_a_film_atom_Å": 1.12, "strain_energy_of_the_film_without_its_guests_on_the_structures_mesh_eV": 3.28, "wavenumbers_cm-1": "332 364", "it_and_its_neighbours_Å": "S 0.00 0.00 -2.29; Si 1.28 1.17 -3.46; Ni -0.92 0.80 -0.58; Ni 1.66 -0.75 -1.17; Ni -0.82 -0.96 -4.05; Si 0.60 -2.36 -2.66"}, "minima_on_its_two_sides_in_rev-vdW-DF2": {"outer": {"is": "with one of the film's atoms moved by over 1.5 Å", "depth_Å": 1.6, "eV_against_the_top_on_the_structures_mesh": -0.24}, "inner": {"is": "shallow", "depth_Å": 1.68, "eV_against_the_top_on_the_structures_mesh": -0.02}}}, "from the shallow state to the deep state": {"route": "PET-MAD's route has 7 saddles, of which DFT tried the highest 4.", "inward": {"no_single_barrier_or_rate": "In rev-vdW-DF2 on the structures' mesh, the route passes a minimum 1.37 eV under this state, at a depth of 2.3 Å, from which it has to climb 1.66 eV. That minimum would hold the atom, and the top's height wouldn't give the time that this way takes.", "top_over_this_state_eV": {"rev-vdW-DF2": 0.24, "RPBE": 0.08, "BEEF-vdW": 0.0, "r²SCAN+rVV10": 0.12, "range": "0.24 eV, 218% of their mean size"}}, "outward": {"no_single_barrier_or_rate": "In rev-vdW-DF2 on the structures' mesh, the route passes a minimum 1.66 eV under this state, at a depth of 2.3 Å, from which it has to climb 1.58 eV. That minimum would hold the atom, and the top's height wouldn't give the time that this way takes.", "top_over_this_state_eV": {"rev-vdW-DF2": 0.01, "RPBE": 0.0, "BEEF-vdW": -0.02, "r²SCAN+rVV10": 0.01, "range": "0.03 eV, of values near zero"}}, "top_in_rev-vdW-DF2": {"depth_Å": 2.94, "height_over_the_clean_face's_outermost_atoms_Å": -3.05, "nearest_neighbours_Å": {"Ni": [2.09, 2.35], "Si": [2.18, 2.22, 2.41]}, "bader_charge_e": -1.17, "largest_move_of_a_film_atom_Å": 1.55, "strain_energy_of_the_film_without_its_guests_on_the_structures_mesh_eV": 3.5, "wavenumbers_cm-1": "201 394", "it_and_its_neighbours_Å": "S 0.00 0.00 -3.05; Ni 1.02 -1.20 -4.42; Si -1.62 0.51 -1.68; Si 1.72 1.01 -2.07; Ni -0.69 -2.21 -2.63; Si -0.31 0.51 -5.38"}, "minima_on_its_two_sides_in_rev-vdW-DF2": {"outer": {"is": "with one of the film's atoms moved by over 1.5 Å", "depth_Å": 2.29, "eV_against_the_top_on_the_structures_mesh": -1.65}, "inner": {"is": "deep", "depth_Å": 2.94, "eV_against_the_top_on_the_structures_mesh": 0.0}}}}, "doubts": ["Some of these results are doubtful; see the notes after them."], "notes_on_the_results": {"doubts": ["The shallow state has a whole plane of the film shifted sideways by 0.3 Å, so its energy may depend on the slab's size.", "The shallow state isn't the lowest that was found. A structure with one of the film's atoms moved by over 1.5 Å lies 2.85 eV lower, in rev-vdW-DF2 on the structures' mesh, and such structures weren't sought for themselves.", "The deep state has one of the film's atoms 1.4 Å off its site, so its energy includes that rearrangement.", "The deep state isn't the lowest that was found. A structure with one of the film's atoms moved by over 1.5 Å lies 2.85 eV lower, in rev-vdW-DF2 on the structures' mesh, and such structures weren't sought for themselves.", "The top before the shallow state is mainly a motion of other atoms than the one that goes in, so its prefactors are rough."]}, "run_times": ["rev-vdW-DF2 single points on a crystal at several volumes in VASP (8 atoms): 1,259 s on 16 vCPUs (AMD EPYC).", "RPBE single points on a crystal at several volumes in VASP (8 atoms): 200 s on 16 vCPUs (AMD EPYC).", "BEEF-vdW single points on a crystal at several volumes in VASP (8 atoms): 592 s on 16 vCPUs (AMD EPYC).", "r²SCAN+rVV10 single points on a crystal at several volumes in VASP (8 atoms): 719 s on 16 vCPUs (AMD EPYC).", "a search with the learned potential PET-MAD, 6 runs (76 to 77 atoms): 21 to 6,544 s each on 16 vCPUs (AMD EPYC, Intel Xeon).", "rev-vdW-DF2 relaxation of a slab in VASP, with the learned potential PET-MAD choosing the steps, 15 runs (76 to 77 atoms): 284 to 3,025 s each on 16 vCPUs (AMD EPYC, Intel Xeon).", "rev-vdW-DF2 single point on a slab in VASP, with Bader's charges by critic2, 7 runs (76 to 77 atoms): 504 to 1,319 s each on 16 vCPUs (AMD EPYC, Intel Xeon).", "RPBE, BEEF-vdW and r²SCAN+rVV10 single points on a slab in VASP, 6 runs (76 to 77 atoms): 2,997 to 4,810 s each on 16 vCPUs (AMD EPYC, Intel Xeon).", "rev-vdW-DF2 test for spin in VASP (76 atoms): 4,757 s on 16 vCPUs (AMD EPYC).", "rev-vdW-DF2 test for spin, force constants of a guest, and single point without it in VASP, 5 runs (77 atoms): 2,080 to 7,727 s each on 16 vCPUs (AMD EPYC).", "rev-vdW-DF2 search for a saddle in VASP, with the learned potential PET-MAD choosing the steps, 6 runs (77 atoms): 943 to 1,922 s each on 16 vCPUs (AMD EPYC, Intel Xeon).", "rev-vdW-DF2 relaxations from a saddle's two sides in VASP, with the learned potential PET-MAD choosing the steps, 2 runs (77 atoms): 1,384 to 1,707 s each on 16 vCPUs (AMD EPYC).", "rev-vdW-DF2 band between two minima in VASP, with the learned potential PET-MAD choosing the steps (77 atoms): 5,548 s on 32 vCPUs (Intel Xeon).", "rev-vdW-DF2 relaxation of a molecule, and its single points in four functionals, in VASP, 2 runs (2 to 3 atoms): 132 to 206 s each on 16 vCPUs (AMD EPYC)."]}